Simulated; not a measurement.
{"material": "amorphous Si₀.₆Ti₀.₄O₂ on AlGaAs₂", "family": "amorphous insulators on silicon, germanium and other cubic channels", "design": {"channel": "AlGaAs2", "host": "Si", "guest": "Ti", "share": 0.4, "nitrogen": 0}, "what": "one periodic stack of amorphous Si₀.₆Ti₀.₄O₂ and AlGaAs₂(001), with two interfaces", "formula": "Al24Ga24Ti19As40O106Si28", "method": "A stack is periodic, with two abrupt interfaces on AlGaAs₂(001), and has no native oxide, interlayer, hydrogen or fixed charge. Both of the channel's faces end in Al and Ga. The insulator has just enough extra anions to take the electrons of the faces' cut bonds. The channel is an unstrained, ordered cell of eight atoms, and not a random alloy. The insulator was melted and quenched between the faces by the learned potential PET-MAD, with every mass set to 25 u, under restraints that keep the channel whole, its back bonds free of anions, the anions apart and the film unpolarised. Then r²SCAN relaxed it for up to about eight steps at one k-point, with the channel's inner planes held, and lined up the two sides by the potentials at their atoms. The insulator's edges are medians over 6 cells of the glass alone, which PET-MAD quenched and r²SCAN relaxed. They are from PBE0 with 1/ε∞ of exact exchange, in one snapshot of PET-MAD's zero-point and 300 K vibrations. The channel's edges are HSE06's at r²SCAN's lattice, with the valence edge raised as spin–orbit coupling raises r²SCAN's. The code is our DFT code, but for the channel's lattice and spin–orbit shift and the glass's ε∞, which are VASP's.", "check_against_measurements": {"summary": "This method failed its check, against internal photoemission from one group on 12 channels and photoemission from seven groups on silicon. Between channels, a change in the insulator's conduction edge over the channel's valence edge was 0.68 eV off (root mean square), where 0.5 was allowed and predicting no change gives 0.70. A change of insulator was 0.69 eV off for electrons, against 0.64, and 0.87 for holes, against 0.92. Without silica, both were about twice as far off as predicting no change. Against internal photoemission, the conduction edges of insulators other than silica lay 0.5 eV too low on silicon, on average, and 0.5 eV too high on germanium. Barriers for holes were 0.7 eV too high on average, and Al₂O₃'s and HfO₂'s on silicon 0.9 to 2.3 eV too high. Nine of the alloy channels weren't compared, SiGe among them. The channel's gap, which the barrier for electrons subtracts, is unchecked, as are the density, the permittivity and the bonds.", "properties": {}}, "caveats": ["The potential feels no long-range field, and it sets where the ions near the interface end up, and so the interface's dipole. Melting eight pairs again in r²SCAN moved their mean barriers by up to 0.7 eV, and the standard errors leave that out.", "A stack has a gap if r²SCAN gives it over 0.3 eV at its one k-point. The others are averaged in, and the mean is unsound if they are the majority.", "By our own rule, a cell is partly crystallised if its cations' strongest Bragg peak is over half a perfect crystal's. Glassy ones have 0.15 to 0.4 of it, and some lie between.", "The hybrid's gaps of these glasses can miss those of real films by about 2 eV either way. Silica's is 9.9 eV against a measured 8.9 (Afanas'ev and Stesmans, 2000)."], "this_stack": {"electron_barrier_ev": null, "hole_barrier_ev": null, "r2scan_gap_at_one_k_point_ev": 0.096}, "mean_of_all_stacks": {"electron_barrier_ev": null, "hole_barrier_ev": null, "percent_with_a_gap": 40.0}, "partly_crystallised": false, "strongest_bragg_peak_of_the_cations": 0.183, "mean_atom_of_the_channel_faces": {"bonds_to_insulator_anions": 2.125, "bonds_to_insulator_cations": 0.125, "bonds_along_the_face": 0.0, "share_with_under_four_bonds": 0.062}, "largest_force_left_ev_angstrom": 0.065, "quench_ps": 13.8, "structure_from_learned_potential": {"lattice_angstrom": [[11.347, 0.0, 0.0], [0.0, 11.347, 0.0], [0.0, 0.0, 33.168]], "sites_fractional": [["Al", 0.0102, 0.056, 0.4341], ["Ga", 0.242, 0.2312, 0.4248], ["Al", 0.0238, 0.53, 0.4334], ["Ga", 0.2333, 0.7433, 0.4156], ["Al", 0.5242, 0.0099, 0.423], ["Ga", 0.7252, 0.2266, 0.4139], ["Al", 0.55, 0.5523, 0.4523], ["Ga", 0.7224, 0.7571, 0.4197], ["As", 0.125, 0.3841, 0.3882], ["As", 0.3787, 0.12, 0.3835], ["As", 0.1037, 0.8885, 0.3868], ["As", 0.3864, 0.6192, 0.388], ["As", 0.6016, 0.3846, 0.3886], ["As", 0.8801, 0.1254, 0.3791], ["As", 0.6158, 0.8786, 0.3744], ["As", 0.8669, 0.6196, 0.3895], ["Al", 0.0052, 0.2588, 0.3419], ["Ga", 0.2463, 0.9957, 0.3431], ["Al", 0.9938, 0.7494, 0.3439], ["Ga", 0.2551, 0.5022, 0.344], ["Al", 0.4974, 0.2528, 0.3423], ["Ga", 0.7543, 0.0007, 0.3387], ["Al", 0.49, 0.7422, 0.3399], ["Ga", 0.7429, 0.4913, 0.3443], ["As", 0.1246, 0.125, 0.2994], ["As", 0.3754, 0.375, 0.2994], ["As", 0.1246, 0.625, 0.2994], ["As", 0.3754, 0.875, 0.2994], ["As", 0.6246, 0.125, 0.2994], ["As", 0.8754, 0.375, 0.2994], ["As", 0.6246, 0.625, 0.2994], ["As", 0.8754, 0.875, 0.2994], ["Al", 0.0, 0.0, 0.2566], ["Ga", 0.25, 0.25, 0.2566], ["Al", 0.0, 0.5, 0.2566], ["Ga", 0.25, 0.75, 0.2566], ["Al", 0.5, 0.0, 0.2566], ["Ga", 0.75, 0.25, 0.2566], ["Al", 0.5, 0.5, 0.2566], ["Ga", 0.75, 0.75, 0.2566], ["As", 0.1246, 0.375, 0.2138], ["As", 0.3754, 0.125, 0.2138], ["As", 0.1246, 0.875, 0.2138], ["As", 0.3754, 0.625, 0.2138], ["As", 0.6246, 0.375, 0.2138], ["As", 0.8754, 0.125, 0.2138], ["As", 0.6246, 0.875, 0.2138], ["As", 0.8754, 0.625, 0.2138], ["Al", 0.0, 0.25, 0.1711], ["Ga", 0.25, 0.0, 0.1711], ["Al", 0.0, 0.75, 0.1711], ["Ga", 0.25, 0.5, 0.1711], ["Al", 0.5, 0.25, 0.1711], ["Ga", 0.75, 0.0, 0.1711], ["Al", 0.5, 0.75, 0.1711], ["Ga", 0.75, 0.5, 0.1711], ["As", 0.1246, 0.125, 0.1283], ["As", 0.3754, 0.375, 0.1283], ["As", 0.1246, 0.625, 0.1283], ["As", 0.3754, 0.875, 0.1283], ["As", 0.6246, 0.125, 0.1283], ["As", 0.8754, 0.375, 0.1283], ["As", 0.6246, 0.625, 0.1283], ["As", 0.8754, 0.875, 0.1283], ["Al", 0.0113, 0.9906, 0.0841], ["Ga", 0.2515, 0.2442, 0.0847], ["Al", 0.0002, 0.4964, 0.0833], ["Ga", 0.2543, 0.7475, 0.0845], ["Al", 0.5052, 0.0, 0.0847], ["Ga", 0.7528, 0.2475, 0.0833], ["Al", 0.5031, 0.4988, 0.0856], ["Ga", 0.7582, 0.7466, 0.0841], ["As", 0.124, 0.3633, 0.0426], ["As", 0.385, 0.1272, 0.0403], ["As", 0.1389, 0.8656, 0.0371], ["As", 0.3815, 0.6214, 0.0429], ["As", 0.6224, 0.3816, 0.0387], ["As", 0.8833, 0.1155, 0.0462], ["As", 0.6325, 0.8735, 0.0436], ["As", 0.8862, 0.6285, 0.0375], ["Al", 0.9952, 0.2356, 0.9998], ["Ga", 0.2918, 0.9731, 0.9966], ["Al", 0.0588, 0.7038, 0.9914], ["Ga", 0.2513, 0.4914, 0.0029], ["Al", 0.4636, 0.291, 0.9972], ["Ga", 0.7576, 0.0002, 0.9999], ["Al", 0.5054, 0.7502, 0.001], ["Ga", 0.7227, 0.5388, 0.9987], ["O", 0.3808, 0.6431, 0.6645], ["O", 0.3458, 0.2904, 0.4626], ["Si", 0.9427, 0.7674, 0.7721], ["O", 0.0756, 0.0624, 0.5382], ["Si", 0.0266, 0.9635, 0.7215], ["O", 0.1399, 0.4719, 0.7737], ["O", 0.8297, 0.6938, 0.7504], ["Si", 0.6844, 0.1866, 0.6512], ["O", 0.6525, 0.542, 0.7925], ["O", 0.122, 0.2476, 0.5879], ["O", 0.412, 0.8579, 0.9747], ["Ti", 0.1148, 0.3759, 0.8767], ["O", 0.1367, 0.2885, 0.8313], ["O", 0.4267, 0.5146, 0.4789], ["O", 0.7355, 0.2487, 0.9132], ["O", 0.8365, 0.8967, 0.6203], ["O", 0.7058, 0.3139, 0.6699], ["Ti", 0.5084, 0.7255, 0.6845], ["O", 0.3511, 0.8256, 0.7959], ["O", 0.2639, 0.9862, 0.5726], ["Si", 0.6001, 0.07, 0.7824], ["O", 0.1067, 0.0791, 0.8902], ["Ti", 0.7694, 0.204, 0.5628], ["O", 0.3624, 0.3823, 0.8102], ["O", 0.6872, 0.1495, 0.9869], ["Si", 0.261, 0.0917, 0.7437], ["O", 0.8946, 0.33, 0.9765], ["O", 0.2751, 0.8, 0.4671], ["O", 0.3851, 0.3978, 0.6194], ["Si", 0.2827, 0.9319, 0.8199], ["O", 0.9582, 0.9003, 0.8866], ["O", 0.0455, 0.4164, 0.6344], ["Ti", 0.7054, 0.4688, 0.6479], ["O", 0.6631, 0.2032, 0.6031], ["O", 0.2721, 0.0458, 0.9464], ["O", 0.2007, 0.2685, 0.9194], ["O", 0.2789, 0.0419, 0.7888], ["O", 0.2708, 0.188, 0.5358], ["O", 0.6747, 0.8256, 0.6822], ["O", 0.1834, 0.7826, 0.6549], ["O", 0.0714, 0.5108, 0.8484], ["Si", 0.4879, 0.814, 0.7801], ["O", 0.8943, 0.1344, 0.5848], ["Ti", 0.7733, 0.69, 0.6935], ["Si", 0.4779, 0.4423, 0.5852], ["O", 0.7007, 0.0831, 0.5317], ["O", 0.476, 0.9161, 0.4603], ["Si", 0.9061, 0.856, 0.9304], ["Si", 0.8738, 0.0092, 0.7923], ["O", 0.4569, 0.5792, 0.5738], ["Si", 0.3475, 0.1021, 0.5667], ["O", 0.0071, 0.7804, 0.9513], ["O", 0.7845, 0.3458, 0.5393], ["O", 0.5264, 0.1225, 0.8198], ["Si", 0.3956, 0.4517, 0.8519], ["O", 0.7891, 0.0854, 0.6559], ["O", 0.6075, 0.4408, 0.6068], ["O", 0.4536, 0.764, 0.5256], ["Si", 0.3222, 0.7615, 0.6436], ["Si", 0.1265, 0.1934, 0.5431], ["O", 0.7551, 0.5117, 0.9422], ["Ti", 0.7576, 0.0007, 0.4778], ["O", 0.1313, 0.1348, 0.4451], ["O", 0.9632, 0.0532, 0.8272], ["O", 0.0151, 0.1783, 0.6519], ["O", 0.7407, 0.0616, 0.7922], ["O", 0.3731, 0.1668, 0.6095], ["O", 0.5738, 0.1579, 0.744], ["Ti", 0.3518, 0.3935, 0.5015], ["O", 0.685, 0.5011, 0.4721], ["O", 0.0705, 0.1431, 0.9678], ["O", 0.1931, 0.4426, 0.5084], ["O", 0.4936, 0.7368, 0.7384], ["O", 0.872, 0.8654, 0.7974], ["O", 0.3567, 0.3862, 0.9733], ["Si", 0.098, 0.2833, 0.6342], ["O", 0.9917, 0.9435, 0.6746], ["O", 0.5443, 0.0505, 0.8946], ["Ti", 0.5022, 0.9112, 0.9281], ["O", 0.0525, 0.9272, 0.6017], ["O", 0.279, 0.4432, 0.8819], ["Ti", 0.7847, 0.5339, 0.7627], ["Si", 0.5285, 0.8155, 0.4886], ["Si", 0.3783, 0.6857, 0.5573], ["Si", 0.0579, 0.4213, 0.5185], ["Si", 0.0393, 0.5318, 0.8022], ["O", 0.6115, 0.656, 0.9763], ["O", 0.8402, 0.5036, 0.6203], ["O", 0.9064, 0.7198, 0.6713], ["Si", 0.3561, 0.2753, 0.6418], ["O", 0.0428, 0.2788, 0.5168], ["O", 0.2218, 0.2793, 0.6578], ["O", 0.9026, 0.0505, 0.4724], ["O", 0.1512, 0.5917, 0.9784], ["O", 0.4256, 0.8502, 0.6616], ["O", 0.3766, 0.0663, 0.7156], ["O", 0.9118, 0.4759, 0.7871], ["Si", 0.5868, 0.6171, 0.8291], ["O", 0.6281, 0.8938, 0.5153], ["O", 0.6141, 0.9476, 0.5952], ["O", 0.028, 0.8304, 0.7398], ["O", 0.1137, 0.6449, 0.4506], ["O", 0.7806, 0.8629, 0.4557], ["O", 0.262, 0.6429, 0.5338], ["O", 0.15, 0.9103, 0.8369], ["O", 0.1116, 0.8371, 0.5308], ["Si", 0.1631, 0.1305, 0.9319], ["Si", 0.49, 0.145, 0.7044], ["O", 0.457, 0.3637, 0.5453], ["Si", 0.5956, 0.9941, 0.5501], ["O", 0.3728, 0.1957, 0.8767], ["O", 0.8019, 0.288, 0.4582], ["O", 0.9681, 0.3612, 0.898], ["Si", 0.4522, 0.0913, 0.8601], ["O", 0.6366, 0.619, 0.6636], ["O", 0.5862, 0.7093, 0.4598], ["Ti", 0.801, 0.4097, 0.4889], ["Ti", 0.6343, 0.1464, 0.938], ["O", 0.4951, 0.2338, 0.9482], ["O", 0.0042, 0.4814, 0.5589], ["O", 0.3328, 0.7624, 0.5951], ["O", 0.5726, 0.7512, 0.8127], ["Ti", 0.0297, 0.7907, 0.6391], ["O", 0.8555, 0.9616, 0.9573], ["O", 0.4694, 0.0581, 0.5455], ["O", 0.9301, 0.0371, 0.7476], ["O", 0.5818, 0.096, 0.6691], ["O", 0.2379, 0.2314, 0.7485], ["O", 0.484, 0.3932, 0.8849], ["O", 0.9687, 0.4706, 0.4814], ["O", 0.3731, 0.9703, 0.8559], ["O", 0.4412, 0.2619, 0.6812], ["Ti", 0.7039, 0.9369, 0.6415], ["Ti", 0.9413, 0.0495, 0.6303], ["O", 0.798, 0.7628, 0.9197], ["O", 0.7716, 0.5174, 0.7082], ["O", 0.6673, 0.6058, 0.8685], ["Si", 0.13, 0.9473, 0.5602], ["Si", 0.9786, 0.5144, 0.6064], ["O", 0.4523, 0.5741, 0.8366], ["Ti", 0.3712, 0.3146, 0.9159], ["Ti", 0.178, 0.7252, 0.4974], ["Si", 0.0446, 0.9845, 0.8613], ["O", 0.6541, 0.0859, 0.4416], ["O", 0.6195, 0.9661, 0.9553], ["O", 0.5525, 0.7735, 0.9103], ["O", 0.0209, 0.6727, 0.7953], ["Ti", 0.6785, 0.665, 0.9203], ["O", 0.5474, 0.9415, 0.7709], ["O", 0.0242, 0.6512, 0.6107], ["Ti", 0.2222, 0.3398, 0.7888], ["Ti", 0.836, 0.3665, 0.9294], ["O", 0.1536, 0.024, 0.7222]]}, "structure_after_r2scan": {"lattice_angstrom": [[11.347, 0.0, 0.0], [0.0, 11.347, 0.0], [0.0, 0.0, 33.168]], "sites_fractional": [["Al", 0.012, 0.0562, 0.4349], ["Ga", 0.2422, 0.2292, 0.4261], ["Al", 0.0228, 0.5285, 0.4347], ["Ga", 0.2347, 0.7451, 0.418], ["Al", 0.5248, 0.0051, 0.4236], ["Ga", 0.7251, 0.2256, 0.4162], ["Al", 0.5502, 0.5478, 0.452], ["Ga", 0.7259, 0.7553, 0.4202], ["As", 0.1268, 0.3838, 0.3897], ["As", 0.379, 0.1187, 0.3848], ["As", 0.1056, 0.8877, 0.3883], ["As", 0.3859, 0.6203, 0.3898], ["As", 0.6043, 0.3842, 0.3899], ["As", 0.8807, 0.1277, 0.3806], ["As", 0.6187, 0.8764, 0.3751], ["As", 0.8684, 0.6183, 0.3902], ["Al", 0.0059, 0.2599, 0.3423], ["Ga", 0.2469, 0.9957, 0.343], ["Al", 0.9951, 0.7502, 0.3441], ["Ga", 0.2553, 0.5028, 0.3443], ["Al", 0.4972, 0.2521, 0.3429], ["Ga", 0.7555, 0.0019, 0.3391], ["Al", 0.4897, 0.7421, 0.3404], ["Ga", 0.7435, 0.4915, 0.3441], ["As", 0.1246, 0.125, 0.2994], ["As", 0.3754, 0.375, 0.2994], ["As", 0.1246, 0.625, 0.2994], ["As", 0.3754, 0.875, 0.2994], ["As", 0.6246, 0.125, 0.2994], ["As", 0.8754, 0.375, 0.2994], ["As", 0.6246, 0.625, 0.2994], ["As", 0.8754, 0.875, 0.2994], ["Al", 0.0, 0.0, 0.2566], ["Ga", 0.25, 0.25, 0.2566], ["Al", 0.0, 0.5, 0.2566], ["Ga", 0.25, 0.75, 0.2566], ["Al", 0.5, 0.0, 0.2566], ["Ga", 0.75, 0.25, 0.2566], ["Al", 0.5, 0.5, 0.2566], ["Ga", 0.75, 0.75, 0.2566], ["As", 0.1246, 0.375, 0.2138], ["As", 0.3754, 0.125, 0.2138], ["As", 0.1246, 0.875, 0.2138], ["As", 0.3754, 0.625, 0.2138], ["As", 0.6246, 0.375, 0.2138], ["As", 0.8754, 0.125, 0.2138], ["As", 0.6246, 0.875, 0.2138], ["As", 0.8754, 0.625, 0.2138], ["Al", 0.0, 0.25, 0.1711], ["Ga", 0.25, 0.0, 0.1711], ["Al", 0.0, 0.75, 0.1711], ["Ga", 0.25, 0.5, 0.1711], ["Al", 0.5, 0.25, 0.1711], ["Ga", 0.75, 0.0, 0.1711], ["Al", 0.5, 0.75, 0.1711], ["Ga", 0.75, 0.5, 0.1711], ["As", 0.1246, 0.125, 0.1283], ["As", 0.3754, 0.375, 0.1283], ["As", 0.1246, 0.625, 0.1283], ["As", 0.3754, 0.875, 0.1283], ["As", 0.6246, 0.125, 0.1283], ["As", 0.8754, 0.375, 0.1283], ["As", 0.6246, 0.625, 0.1283], ["As", 0.8754, 0.875, 0.1283], ["Al", 0.0103, 0.9909, 0.0846], ["Ga", 0.2501, 0.2451, 0.0854], ["Al", 0.998, 0.4978, 0.0837], ["Ga", 0.2524, 0.7489, 0.0851], ["Al", 0.504, 0.0008, 0.0851], ["Ga", 0.7505, 0.2488, 0.0842], ["Al", 0.5021, 0.4995, 0.0857], ["Ga", 0.7571, 0.7469, 0.085], ["As", 0.1208, 0.3633, 0.0433], ["As", 0.3814, 0.1274, 0.0411], ["As", 0.135, 0.8652, 0.0375], ["As", 0.3779, 0.6219, 0.0436], ["As", 0.6203, 0.3804, 0.039], ["As", 0.8792, 0.1154, 0.0473], ["As", 0.6304, 0.8728, 0.0446], ["As", 0.8828, 0.6293, 0.0379], ["Al", 0.9876, 0.2388, 0.0018], ["Ga", 0.2864, 0.9751, 0.9982], ["Al", 0.0532, 0.7039, 0.9926], ["Ga", 0.2467, 0.4931, 0.0043], ["Al", 0.4598, 0.2902, 0.999], ["Ga", 0.7544, 0.9995, 0.0016], ["Al", 0.5024, 0.7503, 0.0027], ["Ga", 0.7184, 0.5387, 0.0002], ["O", 0.3712, 0.6419, 0.6669], ["O", 0.3458, 0.2872, 0.4649], ["Si", 0.9248, 0.7696, 0.7761], ["O", 0.0757, 0.0584, 0.5397], ["Si", 0.0156, 0.9635, 0.725], ["O", 0.12, 0.4802, 0.7788], ["O", 0.8165, 0.6909, 0.7536], ["Si", 0.6803, 0.1769, 0.6524], ["O", 0.6333, 0.5471, 0.7933], ["O", 0.1189, 0.2392, 0.5903], ["O", 0.4086, 0.8598, 0.977], ["Ti", 0.1054, 0.378, 0.8806], ["O", 0.1247, 0.2934, 0.8341], ["O", 0.4287, 0.5128, 0.4806], ["O", 0.7283, 0.2468, 0.9159], ["O", 0.8472, 0.8721, 0.6216], ["O", 0.7103, 0.3042, 0.6707], ["Ti", 0.5015, 0.7213, 0.6853], ["O", 0.3393, 0.8353, 0.7949], ["O", 0.2631, 0.9837, 0.5762], ["Si", 0.5881, 0.0769, 0.7846], ["O", 0.0978, 0.083, 0.8916], ["Ti", 0.7658, 0.2003, 0.5638], ["O", 0.3461, 0.3886, 0.8127], ["O", 0.6766, 0.1465, 0.9895], ["Si", 0.2486, 0.1011, 0.7456], ["O", 0.8825, 0.333, 0.9801], ["O", 0.269, 0.8022, 0.4707], ["O", 0.3776, 0.3995, 0.6194], ["Si", 0.2727, 0.9407, 0.82], ["O", 0.9525, 0.9011, 0.8878], ["O", 0.0431, 0.4159, 0.6348], ["Ti", 0.7021, 0.4615, 0.6504], ["O", 0.6591, 0.1941, 0.6043], ["O", 0.2624, 0.0487, 0.9483], ["O", 0.1929, 0.2715, 0.9221], ["O", 0.2742, 0.055, 0.7908], ["O", 0.2705, 0.1842, 0.5385], ["O", 0.6747, 0.8166, 0.6822], ["O", 0.1758, 0.7823, 0.6547], ["O", 0.0574, 0.5156, 0.8543], ["Si", 0.4771, 0.8208, 0.7806], ["O", 0.8895, 0.1303, 0.5876], ["Ti", 0.7716, 0.6807, 0.6956], ["Si", 0.4752, 0.4402, 0.5862], ["O", 0.6994, 0.0793, 0.5326], ["O", 0.4752, 0.9111, 0.4609], ["Si", 0.9003, 0.8557, 0.9315], ["Si", 0.8599, 0.0138, 0.7944], ["O", 0.4587, 0.5777, 0.5751], ["Si", 0.3471, 0.099, 0.5693], ["O", 0.0015, 0.7803, 0.9523], ["O", 0.7819, 0.3453, 0.5439], ["O", 0.5168, 0.1264, 0.8228], ["Si", 0.3825, 0.4562, 0.8545], ["O", 0.7832, 0.0712, 0.6559], ["O", 0.6021, 0.4336, 0.6098], ["O", 0.4538, 0.7615, 0.5267], ["Si", 0.3148, 0.7588, 0.6441], ["Si", 0.1261, 0.1896, 0.5446], ["O", 0.7486, 0.5116, 0.9431], ["Ti", 0.7595, 0.9975, 0.478], ["O", 0.1321, 0.1349, 0.4485], ["O", 0.9485, 0.0566, 0.8297], ["O", 0.0108, 0.1813, 0.6552], ["O", 0.729, 0.0714, 0.7941], ["O", 0.3719, 0.166, 0.612], ["O", 0.5598, 0.167, 0.7471], ["Ti", 0.3518, 0.3928, 0.5025], ["O", 0.6834, 0.497, 0.4751], ["O", 0.0596, 0.1464, 0.969], ["O", 0.1913, 0.4378, 0.511], ["O", 0.4866, 0.7428, 0.7391], ["O", 0.8513, 0.8702, 0.7992], ["O", 0.3533, 0.3864, 0.975], ["Si", 0.0954, 0.283, 0.6355], ["O", 0.9829, 0.9446, 0.6779], ["O", 0.5321, 0.0507, 0.897], ["Ti", 0.4964, 0.9094, 0.9301], ["O", 0.0522, 0.9348, 0.6056], ["O", 0.2682, 0.4475, 0.8851], ["Ti", 0.769, 0.5306, 0.7663], ["Si", 0.5287, 0.8104, 0.4889], ["Si", 0.378, 0.6818, 0.5575], ["Si", 0.0553, 0.4177, 0.5195], ["Si", 0.0215, 0.5381, 0.8086], ["O", 0.6078, 0.6561, 0.9777], ["O", 0.8359, 0.501, 0.6224], ["O", 0.9099, 0.7128, 0.6766], ["Si", 0.3524, 0.2779, 0.6426], ["O", 0.0393, 0.2753, 0.5197], ["O", 0.2188, 0.2802, 0.6595], ["O", 0.9043, 0.0477, 0.4736], ["O", 0.1464, 0.5923, 0.9794], ["O", 0.4215, 0.8456, 0.6614], ["O", 0.3636, 0.079, 0.7167], ["O", 0.8924, 0.4817, 0.7948], ["Si", 0.5718, 0.6227, 0.831], ["O", 0.6267, 0.8891, 0.5161], ["O", 0.6227, 0.9383, 0.5954], ["O", 0.0131, 0.8314, 0.7444], ["O", 0.1115, 0.6431, 0.4534], ["O", 0.782, 0.857, 0.4582], ["O", 0.2627, 0.6378, 0.534], ["O", 0.1392, 0.9191, 0.8363], ["O", 0.1096, 0.8299, 0.5368], ["Si", 0.1538, 0.133, 0.9338], ["Si", 0.4817, 0.1525, 0.7062], ["O", 0.4565, 0.3605, 0.5467], ["Si", 0.5967, 0.9885, 0.5508], ["O", 0.3621, 0.1986, 0.879], ["O", 0.7932, 0.28, 0.4637], ["O", 0.9615, 0.3556, 0.9019], ["Si", 0.4408, 0.0937, 0.8627], ["O", 0.6294, 0.6103, 0.6669], ["O", 0.5871, 0.7045, 0.4609], ["Ti", 0.7975, 0.4061, 0.4921], ["Ti", 0.6268, 0.1439, 0.9403], ["O", 0.4884, 0.2331, 0.9497], ["O", 0.9995, 0.4791, 0.5598], ["O", 0.3296, 0.7555, 0.5958], ["O", 0.5569, 0.7567, 0.8144], ["Ti", 0.0182, 0.788, 0.6402], ["O", 0.8501, 0.9617, 0.9583], ["O", 0.4701, 0.0531, 0.5495], ["O", 0.9187, 0.0399, 0.7501], ["O", 0.5751, 0.0978, 0.6731], ["O", 0.2179, 0.2392, 0.7501], ["O", 0.4734, 0.3966, 0.8864], ["O", 0.9664, 0.4652, 0.4825], ["O", 0.3615, 0.9737, 0.8568], ["O", 0.4385, 0.2702, 0.6821], ["Ti", 0.7143, 0.9191, 0.6404], ["Ti", 0.9447, 0.052, 0.6326], ["O", 0.792, 0.7625, 0.9207], ["O", 0.7661, 0.5109, 0.7113], ["O", 0.6571, 0.6089, 0.869], ["Si", 0.1291, 0.9457, 0.5632], ["Si", 0.973, 0.5117, 0.607], ["O", 0.4377, 0.58, 0.8397], ["Ti", 0.3635, 0.3174, 0.9187], ["Ti", 0.1726, 0.7233, 0.4997], ["Si", 0.0349, 0.9891, 0.8626], ["O", 0.6546, 0.0814, 0.4429], ["O", 0.6163, 0.9642, 0.9559], ["O", 0.5443, 0.771, 0.9123], ["O", 0.0004, 0.6791, 0.8021], ["Ti", 0.6721, 0.6649, 0.9217], ["O", 0.5385, 0.948, 0.7721], ["O", 0.0145, 0.6496, 0.6119], ["Ti", 0.2051, 0.3473, 0.7914], ["Ti", 0.8267, 0.3654, 0.9323], ["O", 0.1434, 0.023, 0.727]]}, "definitions": "The barrier for holes is the channel's valence edge less the insulator's, and that for electrons is the insulator's conduction edge less the channel's. By our own rule, the glass's valence edge passes over one filled level for every 20 anions, which in oxides usually puts it 0.2 to 0.7 eV under the highest, and with nitrogen can put it further. Its conduction edge passes over up to as many empty levels that are spread over fewer than ten atoms.", "notes_on_the_results": {"why_null": "Most of this design's stacks have no gap, so charge can cross their interfaces and pin the line-up. The mean barriers are left null, as are those of each stack with no gap."}, "run_times": ["r²SCAN and HSE06 on the channel's crystal in our DFT code (8 atoms): 41 s on 16 vCPUs (AMD EPYC).", "melt, quench and vibrations of the glass with PET-MAD, 6 runs (111 atoms): 844 to 1,694 s each on 4 vCPUs (AMD EPYC, Intel Xeon).", "r²SCAN relaxation of the glass in our DFT code, 6 runs (111 atoms): 128 to 650 s each on 16 vCPUs (AMD EPYC).", "levels of the glass in our DFT code, once with HSE06 and twice with dielectric-dependent PBE0, 6 runs (111 atoms): 292 to 588 s each on 16 vCPUs (AMD EPYC, Intel Xeon).", "melt and quench of the insulator on the channel with PET-MAD, 10 runs (241 atoms): 1,156 to 1,489 s each on 16 vCPUs (AMD EPYC).", "r²SCAN relaxation of the stack in our DFT code, 10 runs (241 atoms): 225 to 850 s each on 16 vCPUs (Intel Xeon)."]}